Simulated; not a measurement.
{"formula": "C12H14HgN6S2", "space_group": "P-1", "property": "orbital make-up of the electronic states", "method": {"name": "r²SCAN+rVV10, with Löwdin's projections of the states", "program": "our DFT code", "known_error": "In our tests on 61 crystals, our DFT code and VASP agreed within 0.05 eV on a centre and 1 point on a share nine times in ten, but another choice of orbitals often changes a share by 10 to 60% of itself, and typically moves a centre by 0.1 eV, or by 0.3 for an early metal's d and 0.7 for a metal's p."}, "notes": ["Our DFT code projects the states on free atoms' orbitals, made orthogonal by Löwdin's method, and our own script averages over energy, so counts and shares are approximate.", "A shell's centre is the mean energy of the middle 80% of its filled states, over all its element's atoms, and its marks are the means around their 10% and 90% points. Its count includes its share of the bonds, so a formally empty shell has one too.", "Energies are from the valence-band top, and states are counted down to −12 eV, or −17 for Hg 5d. A shell may have gaps between its marks, so its centre is a mean and needn't be a level. Weight in a distant band can pull a mark far out, and the centre too.", "The shares of the highest filled and the lowest empty state are means over any states that are degenerate with them. Those within 0.3 eV can differ, since a flatter band nearby can outweigh that state.", "These states are calculated without spin–orbit coupling, which would split Hg 5d.", "The remaining notes are on the crystal's structure and ground state.", "In a crystal of molecules, the gap in r²SCAN+rVV10 was typically 35 to 45% narrower than by G₀W₀ in our tests."], "caution": "Some of these results are doubtful; see the notes after them.", "values": {"filled_shells": {"Hg 5d": {"electrons_per_atom": 9.9, "centre_eV": -6.58, "lower_mark_eV": -7.8, "upper_mark_eV": -4.8}, "C 2p": {"electrons_per_atom": 2.6, "centre_eV": -5.38, "lower_mark_eV": -8.8, "upper_mark_eV": -2.1}, "N 2p": {"electrons_per_atom": 3.6, "centre_eV": -5.04, "lower_mark_eV": -10.1, "upper_mark_eV": -1.9}, "H 1s": {"electrons_per_atom": 0.6, "centre_eV": -5.69, "lower_mark_eV": -9.7, "upper_mark_eV": -3.6}, "S 3p": {"electrons_per_atom": 4.3, "centre_eV": -3.18, "lower_mark_eV": -7.4, "upper_mark_eV": -1.0}}, "shares_within_0.3_eV_of_the_valence_band_top_percent": {"C 2p": 78, "N 2p": 12, "H 1s": 9, "the rest": 1}, "shares_within_0.3_eV_of_the_conduction_band_bottom_percent": {"N 2p": 21, "C 2p": 12, "S 3p": 11, "Hg 5d": 2, "H 1s": 1, "the rest": 53}, "shares_of_the_highest_filled_state_percent": {"C 2p": 76, "N 2p": 13, "H 1s": 9, "the rest": 1}, "shares_of_the_lowest_empty_state_percent": {"N 2p": 18, "S 3p": 12, "C 2p": 9, "Hg 5d": 2, "H 1s": 1, "the rest": 57}}, "structure": {"cell": {"a": 7.399, "b": 10.268, "c": 11.636, "alpha": 65.09, "beta": 71.48, "gamma": 91.47}, "sites": [["Hg", "2i", 0.144, 0.243, 0.4067], ["C", "2i", 0.0994, 0.1572, 0.1852], ["C", "2i", 0.1637, 0.1741, 0.748], ["C", "2i", 0.2007, 0.3271, 0.6427], ["C", "2i", 0.2398, 0.5075, 0.4436], ["C", "2i", 0.2441, 0.4552, 0.6476], ["C", "2i", 0.2389, 0.5653, 0.0063], ["C", "2i", 0.2539, 0.5803, 0.3052], ["C", "2i", 0.2628, 0.4849, 0.7575], ["C", "2i", 0.2507, 0.6071, 0.1114], ["C", "2i", 0.2855, 0.7457, 0.1001], ["C", "2i", 0.3187, 0.8912, 0.984], ["C", "2i", 0.383, 0.9943, 0.3621], ["N", "2i", 0.2004, 0.1754, 0.0775], ["N", "2i", 0.1975, 0.362, 0.5151], ["N", "2i", 0.232, 0.5059, 0.2392], ["N", "2i", 0.2681, 0.5666, 0.5214], ["N", "2i", 0.2884, 0.7257, 0.2237], ["N", "2i", 0.3185, 0.8799, 0.3773], ["H", "2i", 0.0234, 0.1151, 0.7681], ["H", "2i", 0.1425, 0.4603, 0.0527], ["H", "2i", 0.1647, 0.5572, 0.7772], ["H", "2i", 0.1647, 0.17, 0.843], ["H", "2i", 0.2732, 0.9736, 0.0176], ["H", "2i", 0.2291, 0.3839, 0.8511], ["H", "2i", 0.2747, 0.1158, 0.7152], ["H", "2i", 0.1864, 0.6479, 0.9348], ["H", "2i", 0.2982, 0.6771, 0.4892], ["H", "2i", 0.3055, 0.8039, 0.2542], ["H", "2i", 0.2377, 0.8857, 0.9219], ["H", "2i", 0.3812, 0.5551, 0.9473], ["H", "2i", 0.4102, 0.5385, 0.7305], ["H", "2i", 0.4724, 0.9268, 0.9192], ["S", "2i", 0.0592, 0.8733, 0.6638], ["S", "2i", 0.4769, 0.1523, 0.3398]], "relaxed_in": "r²SCAN+rVV10", "starting_structure": "a measured one from the Crystallography Open Database"}, "ground_state": {"method": "r²SCAN+rVV10", "program": "our DFT code", "energy_above_hull_meV_per_atom": 177, "magnetic_order": "none"}, "notes_on_the_results": {"notes": ["What a shell has below the lowest energy that is counted, as in the 2s bands of N, O and F, is left out, so its count can be short. That limit may run through a band here, so the marks and centres of N 2p may depend on it.", "The rest of the states lies in shells that aren't named, such as most elements' outer s, or in no orbital, as between the atoms. At the conduction-band bottom it is so large that the named shells are a poor description. Most metals' empty p shells aren't projected on, so their neighbours' counts and shares take in part of that weight.", "The remaining notes are on the crystal's structure and ground state.", "The crystal's relaxation moved far from the starting structure.", "Its volume ends 7% smaller than in the measured structure from which it began. The calculation leaves out thermal and zero-point expansion."]}, "run_times": {"this_property": ["Our DFT code, r²SCAN+rVV10 single point with density of states (70 atoms, 36 k-points, 288-point k-mesh for the density of states): 2.2 min on 16 vCPUs (AMD EPYC)."]}}